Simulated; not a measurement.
{"formula": "Na2CeUSe4", "space_group": "P2/m", "property": "refractive index and optical absorption", "method": {"name": "r²SCAN+rVV10 by independent particles, moved to HSE06's gap, without excitons, local fields, phonons or spin–orbit coupling", "program": "dft", "known_error": "We have no test on magnets, and in our tests on 54 other crystals with direct gaps over 1.2 eV, it missed the refractive index measured below the gap by 3% on average."}, "notes": ["Spin–orbit coupling, which is left out, splits a partly filled f shell, and may change the gap and this spectrum markedly.", "The onsets share the error of HSE06's gap. We have no test on such magnets, and in our tests on four magnetic dioxides of actinides HSE06 missed the measured gap by 0.3 eV on average.", "The remaining notes are on the crystal's structure and ground state.", "r²SCAN leaves the 4f electron of trivalent Ce at the Fermi level, which can make an insulator a metal. A partly filled 4f shell has several states in r²SCAN, and a calculation can end in one that is up to 0.1 eV per atom above the lowest.", "A partly filled 5f shell has several states in r²SCAN, and a calculation can end in one that is up to 0.1 eV per atom above the lowest, with another gap and another ranking of the magnetic orders.", "The ground state's moments on uranium are the spins alone, without the orbital moments that spin–orbit coupling brings. The real moments on uranium, and their order, may be quite different, or they may vanish.", "r²SCAN puts the filled 5f levels of uranium too high and the empty ones too low, so the real gap may be much wider than r²SCAN's.", "With spin–orbit coupling a gap in r²SCAN+rVV10 is usually too narrow, so it needn't be nearer the real one than the gap without.", "r²SCAN+rVV10 can choose the wrong magnetic order, or give one to a crystal that really has none."], "caution": "Some of these results are doubtful; see the notes after them.", "values": {"refractive_index_at_long_wavelengths": 2.6, "electronic_permittivity": 6.74, "refractive_index_at_589_nm": 2.19, "refractive_index_at_589_nm_by_polarisation": {"at 3° from a": 2.04, "at 3° from b": 2.23, "perpendicular to the ab plane": 2.35}, "birefringence_at_long_wavelengths": 0.506, "birefringence_at_589_nm": 0.315, "abbe_number": null, "onset_of_direct_absorption_at_1_per_μm_eV": 1.2, "onset_above_band_gap_eV": 0.03, "onset_of_direct_absorption_at_10_per_μm_eV": 1.45, "direct_absorption_at_589_nm_per_μm": 10, "efficiency_of_an_ideal_solar_cell_0.5_μm_thick_by_direct_absorption_percent": 32.1}, "structure": {"cell": {"a": 7.394, "b": 4.272, "c": 7.287, "beta": 109.74}, "sites": [["Na", "1a", 0, 0, 0], ["Na", "1e", 0.5, 0.5, 0], ["Ce", "1f", 0, 0.5, 0.5], ["U", "1g", 0.5, 0, 0.5], ["Se", "2m", 0.2497, 0, 0.7407], ["Se", "2n", 0.256, 0.5, 0.2602]], "relaxed_in": "r²SCAN+rVV10", "starting_structure": "a calculated one from the Alexandria database"}, "ground_state": {"method": "r²SCAN+rVV10", "program": "dft", "energy_above_hull_meV_per_atom": 3, "magnetic_order": "antiferromagnetic"}, "notes_on_the_results": {"notes": ["Every transition is moved up by 0.73 eV, which makes the least direct gap 1.17 eV, as in HSE06. That is also its band gap.", "The transition across r²SCAN+rVV10's least direct gap is weak: its Kane energy 2|p|²/m is 0.26 eV, as a mean over polarisations. That is summed over the 2 transitions within about 0.03 eV of the lowest. The first transition at that point whose mean Kane energy is 1 eV or more lies 2.66 eV higher.", "Some polarisation reaches 1 per μm at 1.19 eV, and at 1.35 eV all of them do, a spread of 0.16 eV. The first polarisation lies at 31° from a and the last nearly perpendicular to the ab plane, 89° apart.", "Up to 8 eV, the mean ε₂, smoothed by 0.1 eV, has peaks of 4.9 at 1.5 eV, 6.6 at 5.0 eV and 9.3 at 7.4 eV.", "Light of 589 nm lies above the direct gap, so the index there is the real part of a complex one, which we haven't tested and which can change fast with the wavelength. The mean index rises by 0.0253 from 656 to 486 nm, for an Abbe number of 47.1, which doesn't count, since the crystal absorbs at or near those wavelengths.", "Sunlight (AM1.5G) offers 41.4 mA/cm² above the band gap of 1.17 eV, of which a film 500 nm thick on a mirror, with no reflection at its front, absorbs 39.7. With only the radiative loss of a perfect absorber with that gap, a film's efficiency would be 32.1%. That is as uncertain as the absorption near the edge.", "The shift exceeds the gap that it corrects, so the strength of the absorption near the edge is uncertain. Where that absorption is strong, the index is uncertain too, even at long wavelengths. In a magnet one shift for all transitions is crude, and those within an ion's own shell, which colour many such crystals, are missing. With uranium, spin–orbit coupling could lower the edge by anything from almost nothing to about 1.2 eV, and no value from this spectrum is corrected for that. If p, d or f levels of uranium form a band edge, spin–orbit coupling mixes them, which can brighten a weak or forbidden transition, though not one that parity forbids, and can shrink the spread between polarisations. r²SCAN+rVV10 misplaces the f levels of Ce and uranium, so the transitions from or to them are unreliable."]}, "run_times": {"this_property": ["HSE06 single point with band energies, with its SCF unconverged, 2 runs (16 atoms, 3×3×3 k-mesh, bands at 8 k-points, spin-polarised): 3.2 to 4.9 min each on 32 vCPUs (Intel Xeon).", "PBEsol+U single point, 2 runs (16 atoms, 8 k-points, spin-polarised): 39 s to 11 min each on 4 vCPUs (Intel Xeon).", "PBEsol+U search for the lowest filling of the orbitals (16 atoms, 8 k-points, spin-polarised, light settings): 7.6 min on 4 vCPUs (Intel Xeon).", "HSE06 single point with band energies (16 atoms, 3×3×3 k-mesh, bands at 8 k-points, spin-polarised): 24 min on 32 vCPUs (Intel Xeon).", "r²SCAN+rVV10 single point with independent-particle optics, with its SCF unconverged, 2 runs (16 atoms, 105 k-points, 126 empty bands, spin-polarised): 5.3 to 16 min each on 16 vCPUs (Intel Xeon).", "r²SCAN+rVV10 single point with independent-particle optics, 2 runs (16 atoms, 105 k-points, spin-polarised): 24 min (1 k-point for the optics, 69 empty bands) and 1.8 h (126 empty bands, k·p interpolation between the k-points) on 16 vCPUs (Intel Xeon).", "Together these used 59 vCPU-hours."]}}